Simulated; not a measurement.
{"formula": "V5Si2As", "space_group": "I4/mcm", "property": "magnetic ground state among collinear orders", "method": {"name": "r²SCAN", "program": "dft", "known_error": "On metals of V to Ni other than oxides and halides in our tests, it told rightly whether a magnet has a net moment or is an antiferromagnet in 82 of 96, made strong magnets' net moments 14% too large on average, and gave moments to 13 of 22 that have no magnetic order. Its competing phases and elements may have used any of our builds. Put on one zero, their energies agreed within 0.13 meV per atom in nine of ten, but about one magnetic run in fifty ended in another state."}, "values": {"magnetic_order": "none", "kind_of_order_is_decided_in_this_method": true, "net_moment_μB_per_formula_unit": 0.0}, "structure": {"cell": {"a": 6.18, "c": 11.046}, "sites": [["V", "4c", 0, 0, 0], ["V", "16l", 0.1638, 0.6638, 0.1497], ["Si", "8h", 0.3666, 0.8666, 0], ["As", "4a", 0, 0, 0.25]], "relaxed_in": "r²SCAN", "starting_structure": "a calculated one from the Alexandria database"}, "ground_state": {"method": "r²SCAN", "program": "dft", "energy_above_hull_meV_per_atom": 45}, "notes_on_the_results": {"notes": ["No lower state came from starting with parallel or opposed spins."]}}